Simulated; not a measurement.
{"formula": "MnRuRh4", "space_group": "P4/mmm", "property": "Bader charges", "method": {"name": "r²SCAN, with Bader's analysis of the density", "program": "our DFT code", "known_error": "In our tests on over 100 crystals, our DFT code's and VASP's mean charges of an element differed by 0.01 e in the median, and by about 0.3 e at most, in perchlorates, where our DFT code's match a calculation with all the electrons."}, "notes": ["Sites are numbered by element in the order of the structure's list, and are given only where an element's atoms differ by 0.05 e or more.", "A Bader charge is not an oxidation state: in a salt it's usually smaller, and in an alloy it also counts how the atoms share the space.", "Our own script averages the atoms' charges, and gives any maximum of the density on a bond between two like atoms of a non-metal or metalloid to those atoms.", "Electrons between the atoms, as in an electride, count as an atom's unless the density has a maximum there.", "The remaining notes are on the crystal's structure and ground state.", "r²SCAN can give a metal moments that are too large, or that the real one lacks, and can choose the wrong order."], "values": {"mean_charges_e": {"Mn": 0.74, "Ru": 0.18, "Rh": -0.23}, "charges_of_unlike_sites_e": {"Rh1": -0.08, "Rh2": -0.37}, "mean_basin_volumes_Å3": {"Mn": 10.2, "Ru": 13.4, "Rh": 14.5}}, "structure": {"cell": {"a": 2.694, "c": 11.24}, "sites": [["Mn", "1a", 0, 0, 0], ["Ru", "1d", 0.5, 0.5, 0.5], ["Rh", "2g", 0, 0, 0.3346], ["Rh", "2h", 0.5, 0.5, 0.1614]], "relaxed_in": "r²SCAN", "starting_structure": "a calculated one from the Alexandria database"}, "ground_state": {"method": "r²SCAN", "program": "our DFT code", "energy_above_hull_meV_per_atom": 33, "magnetic_order": "antiferromagnetic"}, "run_times": {"this_property": ["Our DFT code, r²SCAN single point with Bader charges (24 atoms, 324 k-points, spin-polarised): 1.8 min on 16 vCPUs (Intel Xeon)."]}}